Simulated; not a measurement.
{"formula": "YbCrMnP2", "space_group": "I-4m2", "property": "plasma frequency and Fermi velocity", "method": {"name": "r²SCAN", "program": "The DFT code and BoltzTraP2 26.3.1", "known_error": "In our tests on 28 metals, its plasma frequencies missed the measured ones by 13% in the median and were mostly too high, most of all in the magnets Fe and FeSn, at 1.7 and 2.6 times the measured."}, "notes": ["BoltzTraP2 interpolated the bands from 210 irreducible k-points. The sums over the Fermi surface are at 300 K, without spin–orbit coupling. The plasma frequency is Drude's, unscreened. All electrons are taken to have one mean free path λ, which isn't calculated. Correlations that make electrons heavier are left out.", "These are the figures of the magnetic order that is given, and can change much with that order.", "The remaining notes are on the crystal's structure and ground state.", "r²SCAN binds trivalent Yb too weakly, by about 0.6 eV for each Yb atom beyond its usual error, and divalent YbCl₂ by 0.4, in our tests against measurement. It also puts Yb's filled 4f levels too high, which narrows the gap of a compound of divalent Yb or closes it. r²SCAN puts the magnetic metals Cr, Fe and Co too low in energy beside many of their compounds, so one that has been made can seem unstable, most of all where that element is among its competing phases.", "r²SCAN can give a metal moments that are too large, or that the real one lacks, and can choose the wrong order."], "caution": "The crystal's structure or ground state is in some doubt; see the notes after the results.", "values": {"plasma_frequency_eV": 2.04, "rms_fermi_velocity_1e5_m_per_s": 1.93, "resistivity_times_mean_free_path_1e-16_ohm_m2": 25.8, "lowest_plasma_frequency_eV": 2.01, "highest_plasma_frequency_eV": 2.11, "resistivity_times_mean_free_path_along_best_axis_1e-16_ohm_m2": 25.1, "resistivity_times_mean_free_path_along_worst_axis_1e-16_ohm_m2": 26.3, "spin_polarisation_of_current_percent": -47}, "structure": {"cell": {"a": 3.849, "c": 11.223}, "sites": [["Yb", "2a", 0, 0, 0], ["Cr", "2c", 0, 0.5, 0.25], ["Mn", "2d", 0, 0.5, 0.75], ["P", "4e", 0, 0, 0.3751]], "relaxed_in": "r²SCAN", "starting_structure": "a calculated one from the Open Quantum Materials Database"}, "ground_state": {"method": "r²SCAN", "program": "dft", "energy_above_hull_meV_per_atom": 10, "magnetic_order": "ferrimagnetic"}, "notes_on_the_results": {"notes": ["The plasma frequency is 2.01 eV in the ab plane and 2.11 along c, with a root mean square of 2.04.", "The resistivity times λ is 26.3 × 10⁻¹⁶ Ω m² in the ab plane and 25.1 along c, with a harmonic mean of 25.8.", "The mean plasma frequency is 1.05 eV for the majority spin and 1.75 eV for the minority spin, which add in squares. In these sums the two spins have 0.08 and 0.64 states per eV and atom, with root-mean-square velocities of 3.06 and 1.75 × 10⁵ m/s. With one relaxation time, the current's spin polarisation is 47%, in favour of the minority spin.", "The remaining notes are on the crystal's structure and ground state.", "Spin–orbit coupling takes the ground state's density of states at the Fermi level from 0.66 to 0.84 per eV per atom. So large a change may come from a sharp peak, and is then unreliable."]}, "run_times": {"this_property": ["r²SCAN single point with band energies (5 atoms, 1,200 k-points, bands at 89 k-points, spin-polarised): 43 s on 4 vCPUs (Intel Xeon).", "r²SCAN single point with band energies, 2 runs (5 atoms, 1,200 k-points, spin-polarised): 19 s (bands at 210 k-points) and 25 s (bands at 320 k-points) on 16 vCPUs (Intel Xeon).", "BoltzTraP2, band interpolation and Boltzmann transport, 2 runs (5 atoms): 8 s (12 bands, 89 irreducible k-points) and 10 s (13 bands, 210 irreducible k-points) on 4 vCPUs (AMD EPYC).", "Together these used 16 vCPU-minutes."]}}